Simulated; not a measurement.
{"formula": "YBO3", "space_group": "R-3c", "property": "effective masses", "method": {"name": "r²SCAN without spin–orbit coupling or phonons, as the bare bands' conductivity masses, averaged over each edge's carriers at 300 K", "program": "The DFT code and BoltzTraP2 26.3.1", "known_error": "In our tests against HSE06 with spin–orbit coupling, r²SCAN's mean masses were 8% off for the electrons of 12 semiconductors and 13% off for the holes of nine, which were mostly too light."}, "notes": ["A carrier's mass is the harmonic mean over directions.", "The distance to the next band is the least at one k-point, among the states within 0.1 eV of the edge.", "Coordinates of k are in the reciprocal axes of the conventional cell.", "The remaining notes are on the crystal's structure and ground state.", "The gap in r²SCAN is typically 20 to 30% too narrow, by our tests."], "structure": {"cell": {"a": 4.975, "c": 16.631}, "sites": [["Y", "6b", 0, 0, 0], ["B", "6a", 0, 0, 0.25], ["O", "18e", 0.277, 0, 0.25]], "relaxed_in": "r²SCAN", "starting_structure": "a calculated one from the Alexandria database"}, "values": {"electron_mass_mₑ": 1.2, "electron_masses_by_direction_mₑ": {"in the ab plane": 1.2, "along c": 1.2}, "electron_density_of_states_mass_mₑ": 2.4, "effective_density_of_conduction_states_at_300_K_per_cm3": 9.6e+19, "conduction_bottom_at": "zone-boundary point k = (0, 0.5, 1)", "distance_to_the_next_conduction_band_eV": 0.42, "hole_mass_mₑ": 2.1, "hole_masses_by_direction_mₑ": {"in the ab plane": 1.8, "along c": 3.2}, "hole_density_of_states_mass_mₑ": 5.3, "effective_density_of_valence_states_at_300_K_per_cm3": 3.1e+20, "valence_top_at": "zone-boundary point k = (0, 0.5, 1)", "distance_to_the_next_valence_band_eV": 0.18}, "ground_state": {"method": "r²SCAN", "program": "dft", "energy_above_hull_meV_per_atom": 32, "magnetic_order": "none"}, "notes_on_the_results": {"notes": ["The remaining notes are on the crystal's structure and ground state.", "The crystal lies 32 meV per atom above another structure of this formula, one from the Materials Project in space group Cmcm."]}, "run_times": {"this_property": ["r²SCAN single point with band energies (10 atoms, 108 k-points, bands at 72 k-points): 8 s on 4 vCPUs (AMD EPYC).", "r²SCAN single point with band energies, 4 runs (10 atoms, 108 k-points): from 6 s (bands at 262 k-points) to 7 s (bands at 320 k-points) on 16 vCPUs (AMD EPYC), summing to 27 s.", "BoltzTraP2, band interpolation and Boltzmann transport (10 atoms, 4 bands, 573 irreducible k-points): 7 s on 4 vCPUs (Intel Xeon).", "Together these used 8.2 vCPU-minutes."]}}